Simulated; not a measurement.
{"material": "amorphous SiO₂/largely crystalline HfO₂ with an oxide layer of 50% Ta and 50% V", "family": "dipole layers between amorphous silica and largely crystalline hafnia", "design": {"dopant": "Ta", "codopant": "V", "share": 50}, "added_cations_1e14_per_cm2": {"Ta": 3.63, "V": 3.63}, "method": "Learned potentials made this structure. NEP89 quenched the two films, and PET-MAD relaxed them, and then, with every mass set to 25 u, melted the middle of the stack at 5000 K, held it at 3200 K for 4.5 ps, cooled it to 1400 K in 9 ps and then to 100 K, and relaxed it. r²SCAN at 500 eV (PAW, Γ point, dipole correction) then relaxed it for up to 12 steps, towards 0.12 eV/Å. Atoms tagged 0 stayed where the potentials put them, and those tagged 2 moved as one body. The undoped stacks' and crystalline oxides' values were calculated beforehand in the DFT code, with the same PAW files. A threshold shift is the vacuum step of a blank, which is the same stack with a layer of HfO₂, less this stack's.", "check_against_measurements": "This method missed its check: for six elements, differences between mean shifts were 0.32 V off, where 0.25 was allowed and predicting no change gives 0.44. That supports a large change's direction, and not its size. The other quantities are unchecked. No measured shift was compared for V.", "limits": "There is no silicon channel, gate metal or fixed charge, and the layer was put at the interface by hand. The potentials have no explicit long-range electrostatics. PET-MAD's energies favour large dipoles more than r²SCAN's do, so it probably exaggerates differences between layers. The slab's free faces can set its gap. The melt's height is fixed by an assumed volume for each oxide, which the added thickness mostly repeats.", "note": "This is one small glass. Its step scatters from glass to glass by 0.6 to 1.2 V, depending on the layer, so only the mean of many is a prediction. A state's shares are as the DFT code divides it among the atoms, and another division would give other shares.", "zero_of_the_shifts": "The blank only adds HfO₂ to HfO₂, which should shift nothing, yet its vacuum step lies 0.26 ± 0.05 V from that of the stack with no layer, for an unknown cause. So the zero of these shifts is unsure by about that much, and those from the blank were mostly more negative than the measured ones.", "threshold_shift_of_all_cells_V": {"mean": -0.324, "standard_error": 0.056, "cells": 124, "mean_from_the_stack_with_no_layer": -0.07}, "r2SCAN": {"vacuum_step_hafnia_less_silica_eV": -0.802, "slab_gap_eV": 1.835, "highest_filled_state_shares": {"O": 0.95, "Si": 0.0, "Hf": 0.04, "Ta": 0.01, "V": 0.0}, "lowest_empty_state_shares": {"O": 0.26, "Si": 0.01, "Hf": 0.0, "Ta": 0.0, "V": 0.73}, "threshold_shift_V": -0.343, "largest_force_left_eV_per_angstrom": 0.106, "dopants": {"Ta": {"effective_coordination_number": 4.65, "oxygen_bond_angstrom": 1.921, "share_of_its_oxygens_on_Si": 0.17, "share_of_its_oxygens_on_Hf": 0.67}, "V": {"effective_coordination_number": 3.63, "oxygen_bond_angstrom": 1.704, "share_of_its_oxygens_on_Si": 0.36, "share_of_its_oxygens_on_Hf": 0.21}}, "Si_O_Si_bridges": 44, "oxygens_on_one_Si": 8, "O_O_bonds": 0}, "structure_from_the_learned_potentials": {"cell_angstrom": [10.5, 10.5, 30.0], "elements": "O O O O O O O O O Si O O Si Si O Si Si Si O O O O O O O Si O O O O O Si O O O O O O O O O O Si Si Si O Si O O O Si O O O Si Si O O Si Si Si O Si O Si Si O O Si O Si Si O Hf O O Hf Hf Hf O O Hf Hf O O O O Hf O O O O Hf Hf Hf Hf Hf O O O O Hf Hf O O O Hf O Hf O O O Hf Hf O O Hf O O Hf O Hf O O O Hf Hf O O O O O O Hf O O O O O O O O O O O O O O O O Ta O O O O Ta O O O V V O O O O O O Ta Ta V V O", "tags": "0110111011010100010100100010011100100001110011011111110100010000010011112111221212211112112211111122211222221222112122222212122111112212221211111111111111111111111111111111", "positions_angstrom": [[2.528, 2.356, 7.866], [4.125, 6.988, 15.761], [9.116, 8.822, 10.73], [9.384, 2.866, 5.593], [7.117, 9.852, 17.273], [2.512, 5.09, 11.198], [7.566, 0.239, 11.642], [5.701, 1.542, 8.252], [3.026, 2.893, 12.346], [2.401, 8.462, 9.735], [9.777, 0.232, 5.863], [2.417, 7.644, 11.112], [1.121, 2.605, 8.64], [8.371, 1.455, 10.926], [4.651, 5.591, 5.324], [5.046, 5.304, 8.478], [5.757, 1.38, 6.639], [10.055, 9.806, 9.811], [10.267, 6.33, 7.679], [8.792, 2.705, 11.856], [6.161, 8.542, 7.981], [0.676, 4.146, 8.484], [6.877, 7.635, 15.275], [8.3, 8.687, 6.312], [2.06, 7.514, 8.464], [2.782, 2.344, 6.248], [5.787, 3.414, 12.688], [6.246, 7.569, 5.538], [6.214, 5.723, 7.446], [9.739, 0.817, 10.329], [1.158, 9.531, 9.838], [2.447, 6.425, 12.14], [2.756, 3.814, 5.56], [6.211, 10.37, 6.164], [7.441, 2.204, 9.851], [10.495, 1.789, 7.799], [9.468, 9.701, 8.318], [2.093, 6.323, 6.154], [4.251, 1.66, 6.026], [3.931, 9.015, 9.493], [1.556, 2.54, 10.211], [6.391, 8.587, 10.578], [6.706, 8.83, 6.484], [8.045, 3.649, 6.18], [8.189, 8.21, 14.415], [3.773, 6.491, 13.12], [3.29, 5.213, 6.142], [1.171, 6.538, 13.121], [0.41, 3.998, 12.01], [4.938, 6.625, 9.435], [4.581, 2.383, 12.259], [5.547, 4.026, 9.328], [7.642, 8.394, 12.893], [10.466, 4.77, 14.622], [1.117, 7.121, 7.193], [9.38, 4.202, 11.508], [1.428, 1.684, 5.599], [7.371, 4.934, 5.352], [9.78, 4.975, 8.445], [1.876, 3.598, 11.417], [6.162, 5.963, 5.841], [6.855, 2.518, 6.203], [9.676, 9.382, 6.747], [8.59, 4.231, 7.62], [10.389, 1.69, 6.167], [5.365, 8.21, 9.362], [3.717, 4.89, 7.672], [0.492, 8.458, 6.502], [7.666, 9.109, 11.449], [9.318, 4.904, 10.025], [5.876, 2.457, 9.545], [0.336, 6.347, 14.509], [3.492, 9.122, 24.676], [1.985, 0.674, 16.81], [3.281, 2.113, 17.372], [6.87, 5.496, 20.944], [1.743, 2.721, 24.246], [1.743, 7.97, 24.244], [10.373, 4.393, 19.26], [6.994, 6.681, 24.613], [3.705, 2.785, 20.405], [3.492, 5.306, 23.146], [5.243, 7.969, 24.245], [1.371, 8.629, 20.008], [8.665, 5.553, 19.205], [7.956, 3.766, 14.63], [8.679, 7.38, 17.164], [10.496, 0.057, 23.145], [10.232, 4.181, 17.223], [10.472, 2.938, 20.771], [10.49, 3.872, 24.67], [5.242, 9.437, 22.856], [1.798, 1.954, 20.596], [5.318, 1.481, 20.47], [5.118, 6.732, 20.371], [0.001, 9.845, 19.254], [6.969, 4.213, 19.207], [3.703, 8.13, 20.942], [10.494, 6.682, 24.612], [3.494, 1.432, 24.618], [1.743, 4.186, 22.854], [7.072, 9.436, 19.313], [3.274, 9.456, 19.436], [8.745, 9.44, 22.852], [1.745, 1.459, 22.664], [8.746, 6.711, 22.658], [8.743, 2.719, 24.239], [10.494, 9.124, 24.67], [8.706, 1.775, 20.531], [6.99, 3.87, 24.666], [5.24, 1.458, 22.658], [6.994, 1.43, 24.609], [8.496, 6.871, 20.633], [1.968, 6.782, 20.545], [5.243, 6.708, 22.661], [1.695, 0.674, 19.023], [5.241, 2.72, 24.24], [8.742, 4.189, 22.851], [8.748, 1.461, 22.656], [10.492, 5.305, 23.144], [1.745, 6.708, 22.661], [6.993, 0.054, 23.144], [10.424, 0.387, 20.974], [3.493, 3.873, 24.672], [7.011, 5.255, 17.197], [6.992, 5.306, 23.144], [3.493, 0.055, 23.15], [0.073, 5.803, 20.953], [8.684, 0.436, 18.894], [3.39, 0.391, 21.012], [3.465, 5.554, 21.045], [9.043, 8.496, 19.624], [1.746, 9.434, 22.852], [8.744, 7.972, 24.241], [7.088, 0.277, 20.959], [3.493, 6.681, 24.616], [10.493, 1.431, 24.616], [5.24, 4.187, 22.85], [5.175, 10.267, 19.261], [6.993, 9.122, 24.669], [6.277, 7.57, 18.466], [5.046, 5.022, 19.097], [3.546, 7.301, 18.741], [6.784, 8.024, 20.808], [2.816, 0.115, 15.078], [4.807, 8.78, 13.88], [3.149, 4.923, 17.208], [8.721, 3.097, 18.994], [0.691, 2.04, 15.728], [6.932, 2.803, 20.778], [3.757, 3.541, 18.538], [4.741, 1.143, 13.284], [4.913, 1.942, 10.737], [1.826, 3.559, 19.17], [8.318, 5.12, 12.355], [2.487, 6.624, 17.275], [6.121, 5.718, 13.964], [2.604, 9.344, 17.488], [5.537, 2.617, 18.676], [4.898, 7.123, 14.325], [7.146, 6.93, 17.034], [8.513, 1.901, 16.236], [8.647, 9.66, 15.007], [1.269, 6.809, 15.772], [10.492, 10.236, 17.185], [2.712, 10.008, 12.497], [1.21, 6.166, 18.616], [9.856, 3.306, 15.716], [8.662, 0.117, 16.658], [7.059, 4.437, 13.415], [3.722, 10.254, 13.686], [9.464, 7.215, 14.406]]}, "structure_after_r2SCAN": {"cell_angstrom": [10.5, 10.5, 30.0], "elements": "O O O O O O O O O Si O O Si Si O Si Si Si O O O O O O O Si O O O O O Si O O O O O O O O O O Si Si Si O Si O O O Si O O O Si Si O O Si Si Si O Si O Si Si O O Si O Si Si O Hf O O Hf Hf Hf O O Hf Hf O O O O Hf O O O O Hf Hf Hf Hf Hf O O O O Hf Hf O O O Hf O Hf O O O Hf Hf O O Hf O O Hf O Hf O O O Hf Hf O O O O O O Hf O O O O O O O O O O O O O O O O Ta O O O O Ta O O O V V O O O O O O Ta Ta V V O", "tags": "0110111011010100010100100010011100100001110011011111110100010000010011112111221212211112112211111122211222221222112122222212122111112212221211111111111111111111111111111111", "positions_angstrom": [[2.528, 2.356, 7.866], [4.01, 7.051, 15.728], [9.076, 8.857, 10.73], [9.384, 2.866, 5.593], [6.786, 9.895, 17.14], [2.42, 5.132, 11.161], [7.533, 0.268, 11.637], [5.701, 1.542, 8.252], [2.992, 2.949, 12.325], [2.377, 8.488, 9.724], [9.777, 0.232, 5.863], [2.386, 7.692, 11.108], [1.121, 2.605, 8.64], [8.345, 1.48, 10.932], [4.651, 5.591, 5.324], [5.046, 5.304, 8.478], [5.757, 1.38, 6.639], [10.03, 9.829, 9.818], [10.267, 6.33, 7.679], [8.755, 2.727, 11.869], [6.161, 8.542, 7.981], [0.676, 4.146, 8.484], [6.672, 7.663, 15.178], [8.3, 8.687, 6.312], [2.06, 7.514, 8.464], [2.782, 2.344, 6.248], [5.733, 3.458, 12.576], [6.246, 7.569, 5.538], [6.214, 5.723, 7.446], [9.708, 0.847, 10.316], [1.133, 9.555, 9.82], [2.341, 6.458, 12.12], [2.756, 3.814, 5.56], [6.211, 10.37, 6.164], [7.413, 2.233, 9.862], [10.495, 1.789, 7.799], [9.468, 9.701, 8.318], [2.093, 6.323, 6.154], [4.251, 1.66, 6.026], [3.903, 9.035, 9.459], [1.535, 2.545, 10.21], [6.346, 8.637, 10.539], [6.706, 8.83, 6.484], [8.045, 3.649, 6.18], [8.012, 8.24, 14.362], [3.628, 6.514, 13.13], [3.29, 5.213, 6.142], [1.005, 6.565, 13.023], [0.364, 3.992, 12.008], [4.923, 6.635, 9.419], [4.528, 2.405, 12.23], [5.524, 4.025, 9.334], [7.497, 8.403, 12.833], [10.3, 4.82, 14.562], [1.117, 7.121, 7.193], [9.343, 4.221, 11.5], [1.428, 1.684, 5.599], [7.371, 4.934, 5.352], [9.78, 4.975, 8.445], [1.83, 3.627, 11.403], [6.162, 5.963, 5.841], [6.855, 2.518, 6.203], [9.676, 9.382, 6.747], [8.59, 4.231, 7.62], [10.389, 1.69, 6.167], [5.332, 8.224, 9.342], [3.717, 4.89, 7.672], [0.492, 8.458, 6.502], [7.61, 9.144, 11.418], [9.309, 4.912, 10.013], [5.846, 2.454, 9.551], [0.164, 6.396, 14.413], [3.078, 9.235, 24.579], [1.644, 0.711, 16.714], [2.878, 2.203, 17.281], [6.473, 5.596, 20.854], [1.329, 2.834, 24.149], [1.33, 8.084, 24.146], [9.977, 4.479, 19.183], [6.581, 6.794, 24.515], [3.314, 2.87, 20.302], [3.078, 5.42, 23.048], [4.829, 8.083, 24.147], [0.991, 8.722, 19.909], [8.267, 5.635, 19.115], [7.788, 3.868, 14.568], [8.468, 7.291, 17.016], [10.082, 0.17, 23.048], [9.916, 4.213, 17.154], [10.082, 3.032, 20.679], [10.077, 3.985, 24.572], [4.828, 9.55, 22.759], [1.408, 2.039, 20.49], [4.925, 1.576, 20.364], [4.718, 6.809, 20.302], [-0.378, 9.924, 19.167], [6.573, 4.296, 19.109], [3.28, 8.22, 20.879], [10.08, 6.796, 24.515], [3.08, 1.545, 24.521], [1.33, 4.299, 22.757], [6.693, 9.522, 19.186], [2.909, 9.525, 19.36], [8.331, 9.554, 22.755], [1.331, 1.572, 22.567], [8.332, 6.825, 22.561], [8.329, 2.832, 24.142], [10.08, 9.237, 24.573], [8.311, 1.862, 20.434], [6.576, 3.983, 24.568], [4.826, 1.571, 22.561], [6.58, 1.544, 24.512], [8.079, 6.964, 20.531], [1.557, 6.89, 20.492], [4.829, 6.822, 22.563], [1.329, 0.746, 18.903], [4.827, 2.833, 24.142], [8.328, 4.302, 22.754], [8.335, 1.574, 22.559], [10.078, 5.419, 23.047], [1.332, 6.821, 22.563], [6.579, 0.167, 23.046], [10.036, 0.486, 20.869], [3.079, 3.986, 24.574], [6.67, 5.235, 17.085], [6.578, 5.419, 23.046], [3.079, 0.168, 23.052], [-0.341, 5.914, 20.851], [8.311, 0.525, 18.767], [2.99, 0.483, 20.91], [3.048, 5.649, 20.944], [8.652, 8.588, 19.537], [1.332, 9.548, 22.755], [8.33, 8.086, 24.143], [6.703, 0.374, 20.841], [3.079, 6.794, 24.518], [10.079, 1.544, 24.518], [4.827, 4.3, 22.752], [4.793, 10.349, 19.148], [6.58, 9.235, 24.572], [6.077, 7.606, 18.326], [4.67, 5.109, 19.026], [3.323, 7.431, 18.666], [6.357, 8.131, 20.684], [2.635, 0.185, 15.039], [4.631, 8.851, 13.844], [2.82, 5.084, 17.154], [8.336, 3.182, 18.91], [0.4, 2.048, 15.628], [6.531, 2.894, 20.68], [3.357, 3.643, 18.432], [4.659, 1.212, 13.314], [4.863, 1.918, 10.72], [1.443, 3.666, 19.091], [8.255, 5.16, 12.29], [2.18, 6.81, 17.237], [5.994, 5.787, 13.828], [2.207, 9.313, 17.392], [5.141, 2.701, 18.577], [4.772, 7.2, 14.303], [6.912, 6.904, 16.936], [8.221, 1.982, 16.125], [8.425, 9.698, 14.946], [1.085, 6.924, 15.646], [10.152, 10.286, 17.109], [2.617, 10.156, 12.444], [0.884, 6.318, 18.527], [9.601, 3.364, 15.624], [8.335, 0.203, 16.575], [6.945, 4.524, 13.31], [3.589, 10.348, 13.674], [9.288, 7.253, 14.323]]}, "run_times": ["melt and quench of 2 cells with the learned potential PET-MAD, 64 runs (172 atoms): 1,992 to 7,139 s each on 4 vCPUs (AMD EPYC, Intel Xeon).", "r²SCAN relaxation, 128 runs (172 atoms): 123 to 1,000 s each on 16 vCPUs (AMD EPYC, Intel Xeon).", "HSE06 single point, 4 runs (172 atoms): 624 to 1,039 s each on 16 vCPUs (AMD EPYC, Intel Xeon)."]}